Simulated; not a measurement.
{"formula": "ZrRh", "space_group": "Cmcm", "property": "Bader charges", "method": {"name": "r²SCAN, with Bader's analysis of the density", "program": "our DFT code", "known_error": "In our tests on over 100 crystals, our DFT code's and VASP's mean charges of an element differed by 0.01 e in the median, and by about 0.3 e at most, in perchlorates, where our DFT code's match a calculation with all the electrons."}, "notes": ["A Bader charge is not an oxidation state: in a salt it's usually smaller, and in an alloy it also counts how the atoms share the space.", "Our own script averages the atoms' charges, and gives any maximum of the density on a bond between two like atoms of a non-metal or metalloid to those atoms.", "Electrons between the atoms, as in an electride, count as an atom's unless the density has a maximum there.", "The remaining notes are on the crystal's structure and ground state.", "A crystal with this formula and space group has been made, but this one began from another, predicted structure, and needn't have the same arrangement of atoms."], "caution": "The crystal's structure or ground state is in some doubt; see the notes after the results.", "values": {"mean_charges_e": {"Zr": 1.58, "Rh": -1.58}, "mean_basin_volumes_Å3": {"Zr": 13.8, "Rh": 22.2}}, "structure": {"cell": {"a": 3.216, "b": 10.057, "c": 4.454}, "sites": [["Zr", "4c", 0, 0.1404, 0.25], ["Rh", "4c", 0, 0.4067, 0.25]], "relaxed_in": "r²SCAN", "starting_structure": "a guess, made by putting other elements into a known structure and scaling its cell"}, "ground_state": {"method": "r²SCAN", "program": "our DFT code", "energy_above_hull_meV_per_atom": 20, "magnetic_order": "none"}, "notes_on_the_results": {"notes": ["The remaining notes are on the crystal's structure and ground state.", "The crystal's relaxation moved far from the starting structure.", "The crystal lies 20 meV per atom above another structure of this formula, one from the Materials Project in space group Pnma."]}, "run_times": {"this_property": ["Our DFT code, r²SCAN single point with Bader charges (4 atoms, 3,000 k-points): 38 s on 4 vCPUs (Intel Xeon)."]}}